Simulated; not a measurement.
{"material": "amorphous Y₃₇Hf₃₃Zr₃₀ oxide", "family": "amorphous high-κ oxides", "design": {"base": "Zr", "second": "Y", "second_percent": 37, "third": "Hf", "third_percent": 33, "fourth": null, "fourth_percent": 0, "nitrogen": 0}, "nominal_atomic_percent": {"Hf": 11.72, "O": 64.48, "Y": 13.14, "Zr": 10.66}, "method": "One cell of this glass, which learned potentials quenched from the melt and DFT then relaxed. One cell's values scatter about the glass's. Springs kept the hot anions from pairing. So fast a quench leaves more disorder than a real glass has, and the composition may really crystallise or unmix. VASP then calculated the cells in r²SCAN+rVV10 at one k-point, without spin. A cell counts as relaxed if no force is over 0.15 eV/Å. A learned potential proposes how the ions follow a strain or a field, and directions in which it slides are pinned. That can leave one cell's modulus a fifth too high. The moduli are Voigt's averages, an upper bound. Neighbours are counted within 1.32 times the cation's usual distance to its three nearest anions, and their means are over the cations. The mean bond length averages each kind of bond's median. The formation energy is from the elements' crystals and molecules, whose runs had their own cutoff and k-meshes, with no correction. The electrons' responses are plain r²SCAN's. The spectrum is of independent electrons on a finer mesh, with the empty bands raised by HSE06's shift. Tauc's line is fitted where α is 30,000 to 200,000 per cm, and no gap is given where it ends well below the cells' lowest transitions. The index is at 633 nm, from ε∞ in a finite field, with that spectrum's dispersion.", "check_against_measurements": {"summary": "Against measurements on dense films and bulk glasses of oxides and oxynitrides, this method's mean error, and its root-mean-square error in a change, were: density 1% low and 5% (45 cases); Young's modulus 18% low and 21% (29 cases); index 1% high and 3% (34 cases); dielectric constant κ 3% low and 37% (76 cases); Tauc gap 13% low and 23% (31 cases, and 1 with no value). Over amorphous materials of all sorts, they were 1% high and 2% for 50 bond lengths, and 1% high and 13% for 53 coordination numbers. No formation energy or thermal conductivity was compared.", "properties": {"density": {"bar": "met", "least_change_taken_as_resolved": "12%"}, "Young's modulus": {"bar": "missed, with an error in a change of 21% (23% among films), against a bar of 11% and 64% for predicting no change", "least_change_taken_as_resolved": "26%"}, "refractive index": {"bar": "missed, with an error in a change of 4.1% among films, against a bar of 3.5% and 19% for predicting no change", "least_change_taken_as_resolved": "7%"}, "dielectric constant κ": {"bar": "missed, with an error in a change of 37% (45% among films), against a bar of 15% and 90% for predicting no change", "least_change_taken_as_resolved": "57%"}, "Tauc gap": {"bar": "missed, with an error in a change of 23%, against a bar of 9% and 39% for predicting no change", "least_change_taken_as_resolved": "26%"}, "mean bond length": {"bar": "missed, with an error in a change of 2.7% among films, against a bar of 2% and 22% for predicting no change", "least_change_taken_as_resolved": "4%"}, "mean coordination number": {"bar": "missed, with an error in a change of 13% (15% among films), against a bar of 10% and 69% for predicting no change", "least_change_taken_as_resolved": "17%"}}}, "known_limit": "In the comparison with measurements, five of nine films with much La or Zr had a calculated κ of 1.6 to 1.8 times the measured one, though two of LaLuO₃ had a third too little. So a rise in κ that comes from adding either may not be real.", "atoms_in_the_cell": {"Hf": 12, "O": 67, "Y": 14, "Zr": 11}, "density_g_per_cm3": 6.61, "youngs_modulus_gpa": 151.181, "mean_coordination": 6.459, "mean_bond_length_angstrom": 2.181, "formation_energy_ev_per_atom": -3.777, "bulk_modulus_gpa": 143.548, "shear_modulus_gpa": 57.072, "failures": [], "structure_from_the_learned_potential": {"cubic_cell_side_angstrom": 11.12, "positions_angstrom": {"Hf": [[6.775, 2.831, 4.871], [8.659, 5.716, 4.838], [9.956, 3.393, 6.97], [4.589, 3.46, 8.13], [2.556, 0.154, 1.384], [8.428, 0.228, 5.941], [5.63, 10.473, 6.606], [4.937, 0.154, 3.647], [8.5, 4.303, 1.821], [1.67, 3.457, 8.606], [10.584, 6.766, 1.628], [3.624, 3.022, 2.588]], "O": [[1.519, 9.452, 0.985], [6.521, 0.712, 5.068], [3.726, 1.793, 0.963], [4.075, 0.332, 5.614], [6.337, 3.709, 9.132], [9.624, 2.539, 2.121], [2.949, 3.807, 4.388], [1.146, 8.509, 6.43], [1.012, 6.916, 3.002], [6.101, 8.621, 7.417], [7.192, 2.913, 1.224], [7.795, 9.537, 10.339], [7.628, 9.489, 5.467], [3.038, 2.152, 7.604], [9.847, 7.285, 5.515], [3.069, 1.052, 3.289], [0.587, 2.443, 4.328], [7.364, 7.077, 3.798], [1.035, 4.382, 10.316], [6.487, 10.952, 2.302], [0.315, 4.876, 7.839], [1.752, 5.873, 5.451], [2.538, 7.378, 8.969], [4.989, 9.419, 4.758], [5.216, 3.587, 6.146], [2.921, 4.71, 7.495], [1.871, 4.033, 1.802], [9.332, 1.474, 7.364], [9.798, 5.486, 3.038], [2.182, 9.074, 3.932], [1.279, 10.371, 8.966], [3.657, 7.436, 6.413], [5.334, 2.331, 3.481], [7.578, 6.444, 6.43], [8.716, 1.879, 4.692], [7.428, 4.351, 3.638], [6.669, 8.281, 1.458], [9.135, 11.002, 2.468], [4.56, 4.366, 1.397], [5.576, 7.908, 10.154], [9.842, 8.301, 2.655], [10.243, 4.543, 5.376], [7.916, 3.949, 6.28], [1.595, 1.788, 9.894], [6.689, 0.75, 10.89], [3.614, 4.109, 9.912], [9.444, 1.312, 10.809], [4.726, 1.663, 9.206], [1.6, 11.007, 5.941], [3.928, 9.984, 7.776], [9.314, 10.111, 7.688], [0.59, 2.357, 7.214], [1.273, 6.796, 0.461], [4.808, 6.108, 4.211], [10.903, 7.415, 8.461], [3.968, 9.953, 2.146], [3.575, 10.633, 10.734], [8.132, 6.617, 9.038], [3.77, 6.839, 1.321], [10.211, 10.758, 5.007], [6.935, 0.435, 7.532], [9.073, 4.12, 8.627], [9.804, 7.529, 11.021], [10.076, 4.801, 0.625], [7.484, 5.78, 0.869], [0.749, 1.004, 1.823], [5.303, 5.828, 7.821]], "Y": [[8.864, 8.061, 7.326], [8.227, 0.3, 9.248], [0.08, 0.088, 7.388], [10.269, 5.618, 9.674], [2.393, 1.823, 5.5], [0.111, 2.572, 0.396], [5.97, 7.566, 5.433], [0.904, 8.556, 10.077], [7.897, 9.204, 3.101], [5.45, 2.73, 10.987], [5.783, 6.266, 2.22], [0.768, 4.661, 3.938], [0.023, 8.625, 4.453], [5.612, 9.975, 0.375]], "Zr": [[4.583, 7.662, 8.452], [7.651, 7.642, 10.811], [1.412, 6.704, 7.314], [3.059, 0.453, 9.069], [2.459, 8.119, 2.115], [7.297, 5.046, 7.982], [2.707, 5.179, 0.336], [8.113, 1.101, 1.232], [10.429, 1.176, 3.491], [2.884, 9.467, 5.781], [3.702, 5.279, 5.629]]}}, "structure_relaxed_by_dft": {"cubic_cell_side_angstrom": 11.112, "positions_angstrom": {"Hf": [[6.766, 2.829, 4.862], [8.649, 5.714, 4.838], [9.945, 3.388, 6.952], [4.582, 3.428, 8.119], [2.554, 0.152, 1.394], [8.425, 0.228, 5.939], [5.625, 10.479, 6.61], [4.937, 0.162, 3.646], [8.497, 4.294, 1.828], [1.664, 3.451, 8.598], [10.578, 6.756, 1.623], [3.615, 3.022, 2.58]], "O": [[1.525, 9.451, 0.984], [6.522, 0.713, 5.069], [3.717, 1.79, 0.953], [4.075, 0.348, 5.603], [6.33, 3.691, 9.129], [9.621, 2.544, 2.128], [2.948, 3.817, 4.377], [1.148, 8.512, 6.428], [1.004, 6.91, 3.008], [6.101, 8.62, 7.416], [7.178, 2.91, 1.238], [7.818, 9.536, 10.315], [7.615, 9.477, 5.483], [3.031, 2.127, 7.609], [9.828, 7.282, 5.526], [3.062, 1.059, 3.283], [0.587, 2.444, 4.329], [7.365, 7.081, 3.794], [1.035, 4.393, 10.3], [6.494, 10.956, 2.311], [0.305, 4.864, 7.826], [1.739, 5.884, 5.444], [2.53, 7.35, 8.967], [4.989, 9.429, 4.76], [5.223, 3.585, 6.139], [2.913, 4.681, 7.469], [1.866, 4.021, 1.791], [9.324, 1.477, 7.361], [9.778, 5.489, 3.04], [2.19, 9.064, 3.927], [1.277, 10.354, 8.953], [3.662, 7.428, 6.411], [5.328, 2.333, 3.479], [7.558, 6.429, 6.424], [8.714, 1.886, 4.691], [7.408, 4.361, 3.631], [6.679, 8.275, 1.459], [9.145, 10.988, 2.455], [4.549, 4.36, 1.382], [5.575, 7.933, 10.149], [9.835, 8.288, 2.656], [10.238, 4.546, 5.366], [7.91, 3.938, 6.27], [1.587, 1.782, 9.891], [6.689, 0.744, 10.884], [3.595, 4.078, 9.888], [9.447, 1.331, 10.807], [4.74, 1.636, 9.191], [1.598, 11.004, 5.918], [3.918, 9.966, 7.767], [9.305, 10.118, 7.665], [0.592, 2.349, 7.196], [1.283, 6.801, 0.471], [4.81, 6.111, 4.207], [10.883, 7.412, 8.452], [3.978, 9.952, 2.152], [3.571, 10.62, 10.731], [8.118, 6.602, 9.035], [3.781, 6.833, 1.319], [10.203, 10.742, 4.995], [6.938, 0.439, 7.53], [9.06, 4.109, 8.614], [9.807, 7.525, 11.009], [10.083, 4.8, 0.634], [7.5, 5.78, 0.868], [0.75, 1.0, 1.83], [5.286, 5.82, 7.848]], "Y": [[8.82, 8.07, 7.333], [8.228, 0.322, 9.246], [0.084, 0.082, 7.374], [10.247, 5.607, 9.662], [2.393, 1.833, 5.496], [0.118, 2.589, 0.41], [5.968, 7.579, 5.423], [0.892, 8.553, 10.072], [7.903, 9.203, 3.105], [5.452, 2.717, 10.974], [5.79, 6.25, 2.224], [0.766, 4.656, 3.927], [0.029, 8.602, 4.45], [5.601, 9.961, 0.38]], "Zr": [[4.576, 7.657, 8.451], [7.653, 7.641, 10.808], [1.394, 6.694, 7.315], [3.047, 0.445, 9.066], [2.462, 8.109, 2.107], [7.283, 5.031, 7.976], [2.713, 5.175, 0.323], [8.108, 1.101, 1.235], [10.427, 1.171, 3.489], [2.882, 9.463, 5.78], [3.688, 5.292, 5.625]]}}, "run_times": ["melt and quench on the learned potential PET-MAD-S 1.6 (with VASP's single points, to correct its pressure), 6 runs (96 to 104 atoms): 3,827 to 6,324 s each on 4 vCPUs (Intel Xeon).", "r²SCAN+rVV10 relaxation in VASP, 6 runs (96 to 104 atoms): 226 to 571 s each on 16 vCPUs (AMD EPYC, Intel Xeon).", "r²SCAN response to a field in VASP, 4 runs (99 to 104 atoms): 1,724 to 2,343 s each on 16 vCPUs (AMD EPYC, Intel Xeon).", "r²SCAN+rVV10 force constants in VASP, 4 runs (99 to 104 atoms): 506 to 872 s each on 16 vCPUs (AMD EPYC, Intel Xeon).", "r²SCAN+rVV10 elastic constants in VASP, 6 runs (96 to 104 atoms): 928 to 1,851 s each on 16 vCPUs (AMD EPYC).", "HSE06 levels in VASP, 4 runs (99 to 104 atoms): 217 to 479 s each on 16 vCPUs (AMD EPYC, Intel Xeon).", "r²SCAN optical spectrum in VASP, 4 runs (99 to 104 atoms): 576 to 986 s each on 16 vCPUs (AMD EPYC, Intel Xeon)."]}